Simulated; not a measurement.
{"what": "The passage of one Au atom through monolayer 1H-MoS₂ with two S vacancies, one in each face and as close as they can be, at 2% biaxial tension.", "series": ["Metals through monolayer 1H-MoS₂ with two S vacancies, one in each face and as close as they can be, at 2% biaxial tension (the metal changes)", "Au through monolayer 1H-MoS₂ with two S vacancies, one in each face and as close as they can be, under biaxial tension (the strain changes)"], "method": "Plane-wave PAW DFT in our DFT code, with a smooth cutoff about 450 eV, Gaussian smearing of 0.01 eV, a dipole correction and a search for lower electronic states at each minimum and top. Structures, and every value that names no other method, are from r²SCAN+rVV10 on Γ alone, at its own lattice constant. The values of HSE06+rVV10, rev-vdW-DF2, RPBE are single points at those structures, and not their own minima or saddles. HSE06's rVV10 has our DFT code's own fitted damping. RPBE has no dispersion. Each value under energies includes the change that r²SCAN+rVV10 gave on a Γ-centred 3×3 k-mesh. The periodic cell is neutral, with one guest, and the sheet free-standing, with no substrate, metal film or field. Energies are static, with no zero-point or thermal terms, and with collinear spin and no spin–orbit coupling.", "search": "The learned potential PET-MAD-S 1.6 proposed the structures: it dropped the atom on up to ten spots of each face (or of one, where they're alike) and put it at 16 random places in the sheet, all within 2.5 Å of the defect's middle, and relaxed 9 ways through, of which 2 had their minima relaxed in DFT. The minima and tops given here were then relaxed in r²SCAN+rVV10, with every atom free and the cell fixed, the tops by a climbing elastic band. The atom was also dropped into the widest channel in r²SCAN+rVV10 itself. The path is the lowest over all those hops, which may be joined through copies by symmetry. Hops that looked far lower than the highest weren't climbed. No path was tried on which the atom stays behind in place of one of the sheet's, so a lower route may exist.", "lab_check": "The barriers are unchecked, as we found no measured one for a metal's passage through a known opening. Against related measurements, mostly on supported sheets or bulk crystals, r²SCAN+rVV10 missed two of our marks. Taking a top under the free atom's energy plus 0.3 eV as passable, it gave 4 of 5 reported outcomes (3 of them inferred with DFT's help), but not the only one that was blocked, Au at bilayer silica. For K on graphene it gave a binding 46% (0.46 eV) stronger, and a height just over 7% lower, than those on graphite, against marks of 25% and 7%. It met our marks on 6 bond lengths in graphene's holes (1.2% off on average; 4 are EXAFS fits of N-doped carbon powders) and on adatoms' sites and magnetism (5 of 6 right, but not Co's site).", "known_errors": "The search can miss a lower path or minimum. A second one, with other random starts and twice the effort, moved 5 of 58 random cases' barriers by over 0.1 eV: one down by 0.4 eV (53%), and four up by 8 to 14%. Another learned potential led DFT to a barrier over 0.1 eV lower in 2 of 27 (by 4 to 5%), and to such a deeper minimum in 1 of 28 (by 7% of its binding). Cells about twice as large moved 10 barriers by 0.05 eV on average (1.5% of their mean, but 45% of the smallest), and their binding energies by up to 7%, though the cases that depend most on the k-mesh weren't among them. In 4 cases VASP, on the same structures, differed by up to 0.02 eV in the barrier (at most 8%) and up to 0.13 eV in the binding energy (29% of that one).", "definitions": "A minimum counts if the guest has pulled none of the sheet's atoms from its place and lies within 3.3 Å of the defect's axis, or else only where no other was found. A landing is the lowest such one that an atom dropped from that side relaxed into, which can lie within the sheet, or at which the proposed paths stopped at over 2.1 Å from the middle on that side, if the way from there has the same top. A barrier is the path's top over that landing, so it leaves out the energy to get away again afterwards. The binding energy is the free atom's and the empty sheet's, less that of the deepest minimum that counts, which needn't lie on the path. A height is over the sheet's middle plane, as that lies about the atom. The solid metal is fcc Au.", "doubts": ["Some of these results are doubtful; see the notes after them."], "empty_sheet": {"cell": "Mo27S52", "unstrained_lattice_constant_A": 3.172, "faces_are_alike": true, "widest_straight_channel_radius_to_the_nuclei_A": 1.77, "cell_moment_muB": {"r²SCAN+rVV10": 0.0, "HSE06+rVV10": 0.0, "rev-vdW-DF2": 0.0, "RPBE": 0.0}, "highest_filled_and_lowest_empty_level_from_the_upper_vacuum_eV": {"r²SCAN+rVV10": [-5.95, -5.02], "HSE06+rVV10": [-6.26, -4.85]}, "about": "This is the lowest form that was found from starts near the plain cut. One whose atoms have hopped to other sites could be lower.", "largest_move_as_the_opening_relaxed_A": 0.18}, "free_atom_moment_muB": {"r²SCAN+rVV10": 1.0, "HSE06+rVV10": 1.0, "rev-vdW-DF2": 1.0, "RPBE": 1.0}, "outcome": "In r²SCAN+rVV10 the opening holds the atom 2.4 eV more tightly than the perfect sheet does, so getting away costs more than passing.", "energies": {"barrier_from_above_eV": {"r²SCAN+rVV10": 2.12, "HSE06+rVV10": 1.84, "rev-vdW-DF2": 2.2, "RPBE": 2.4}, "binding_energy_eV": {"r²SCAN+rVV10": 3.45, "HSE06+rVV10": 3.53, "rev-vdW-DF2": 3.02, "RPBE": 2.07}, "top_over_the_free_atom_eV": {"r²SCAN+rVV10": -1.33, "HSE06+rVV10": -1.69, "rev-vdW-DF2": -0.82, "RPBE": 0.33}, "deepest_minimum_over_the_solid_metal_eV": {"r²SCAN+rVV10": 0.37}, "top_over_the_solid_metal_eV": {"r²SCAN+rVV10": 2.49}, "deepest_minimum_over_an_adatom_on_the_perfect_sheet_eV": {"r²SCAN+rVV10": -2.39, "HSE06+rVV10": -2.71, "rev-vdW-DF2": -2.11, "RPBE": -1.72}, "top_over_an_adatom_on_the_perfect_sheet_eV": {"r²SCAN+rVV10": -0.27, "HSE06+rVV10": -0.87, "rev-vdW-DF2": 0.1, "RPBE": 0.68}}, "agreement": {"barrier_from_above": "The 4 functionals span 0.56 eV (26% of r²SCAN+rVV10's value), and agree on the sign.", "binding_energy": "The 4 functionals span 1.46 eV (42% of r²SCAN+rVV10's value), and agree on the sign.", "top_over_the_free_atom": "The 4 functionals span 2.02 eV (152% of r²SCAN+rVV10's value), and differ in sign."}, "rates": {"about": "log₁₀ of the passages a second of an atom at the upper landing, by Arrhenius's law with an assumed, and not calculated, attempt frequency of 10¹³ per second. It leaves out getting away on the far side, and the atom's leaving by easier ways.", "at_100_C": {"r²SCAN+rVV10": -15.6, "HSE06+rVV10": -11.9, "rev-vdW-DF2": -16.7, "RPBE": -19.4, "spread_in_decades": 7.6}, "at_400_C": {"r²SCAN+rVV10": -2.9, "HSE06+rVV10": -0.8, "rev-vdW-DF2": -3.5, "RPBE": -5.0, "spread_in_decades": 4.2}}, "landing_from_above": {"height_A": 2.05, "nearest_neighbours_A": {"Mo": [2.71, 2.72, 2.72]}, "guest_hirshfeld_moment_muB": 0.03, "guest_bader_charge_e": -0.22, "largest_move_of_a_sheet_atom_A": 0.16, "cell_moment_muB": {"r²SCAN+rVV10": 1.0, "HSE06+rVV10": 1.0, "rev-vdW-DF2": 1.0, "RPBE": 1.0}, "highest_filled_and_lowest_empty_level_from_the_upper_vacuum_eV": {"r²SCAN+rVV10": [-5.28, -4.78], "HSE06+rVV10": [-5.74, -4.61]}}, "top_of_the_path": {"height_A": -1.11, "nearest_neighbours_A": {"Mo": [2.6, 2.6, 2.66]}, "guest_hirshfeld_moment_muB": 0.09, "guest_bader_charge_e": -0.45, "sheet_bonds_made": ["Mo–S from 4.19 to 2.71 Å"], "largest_move_of_a_sheet_atom_A": 1.3, "cell_moment_muB": {"r²SCAN+rVV10": 1.0, "HSE06+rVV10": 1.0, "rev-vdW-DF2": 1.0, "RPBE": 1.0}, "highest_filled_and_lowest_empty_level_from_the_upper_vacuum_eV": {"r²SCAN+rVV10": [-5.48, -5.26], "HSE06+rVV10": [-5.85, -5.05]}, "energy_of_bending_the_sheet_alone_eV": 3.36}, "path": {"about": "From above to below, in r²SCAN+rVV10, without the finer mesh. Energies count from the landing from above, and the images' include the smearing's entropy.", "steps": [{"minimum_eV": 0.0, "height_A": 2.05, "nearest_neighbours_A": {"Mo": [2.71, 2.72, 2.72]}}, {"hop": "climbed", "top_eV": 2.11, "images_height_A": [2.05, 1.64, 1.3, 0.96, 0.27, -0.75, -1.11, -1.84, -2.05], "images_eV": [0.0, 0.93, 2.03, 1.7, 1.97, 1.75, 2.11, 0.35, 0.0], "images_cell_moment_muB": [1.0, 1.0, 1.0, 1.0, 1.0, 1.0, 1.0, 1.0, 1.0], "its_dips_relaxed": [{"minimum_eV": 1.7, "height_A": 0.99, "nearest_neighbours_A": {"Mo": [2.6, 2.6, 2.68]}}, {"minimum_eV": 1.7, "height_A": -0.99, "nearest_neighbours_A": {"Mo": [2.6, 2.6, 2.68]}}]}, {"minimum_eV": 0.0, "height_A": -2.05, "nearest_neighbours_A": {"Mo": [2.71, 2.72, 2.72]}}], "crosses_this_far_from_the_axis_A": 0.6, "higher_paths_tops_eV": [2.38]}, "structures": {"about": "Cartesian positions in Å, from r²SCAN+rVV10, of the guest and of 24 of the sheet's atoms about its way.", "cell": [[14.561, 8.407, 0.0], [-14.561, 8.407, 0.0], [0.0, 0.0, 17.0]], "empty": ["Mo 3.17 -1.83 0.00", "Mo 1.47 0.85 0.00", "S 3.11 0.02 1.53", "S 3.11 0.02 -1.53", "Mo 4.81 0.94 0.00", "Mo -1.47 0.85 0.00", "Mo -3.22 3.69 0.00", "S -1.57 2.69 1.53", "S -1.57 2.69 -1.53", "Mo 0.00 3.67 0.00", "S 1.57 2.69 1.53", "S 1.57 2.69 -1.53", "Mo 3.22 3.69 0.00", "Mo -1.59 -4.63 0.00", "Mo -3.17 -1.83 0.00", "S -1.54 -2.71 1.53", "S -1.54 -2.71 -1.53", "Mo 1.59 -4.63 0.00", "Mo 0.00 -1.69 0.00", "S 1.54 -2.71 1.53", "S 1.54 -2.71 -1.53", "Mo -4.81 0.94 0.00", "S -3.11 0.02 1.53", "S -3.11 0.02 -1.53"], "landing_from_above": ["Au 0.00 0.02 2.08", "Mo 3.21 -1.85 0.02", "Mo 1.62 0.86 0.06", "S 3.24 0.01 1.57", "S 3.17 0.00 -1.52", "Mo 4.85 0.93 0.00", "Mo -1.62 0.86 0.06", "Mo -3.23 3.71 0.00", "S -1.61 2.76 1.55", "S -1.59 2.70 -1.50", "Mo 0.00 3.70 0.01", "S 1.61 2.76 1.55", "S 1.59 2.70 -1.50", "Mo 3.23 3.71 0.00", "Mo -1.60 -4.65 0.00", "Mo -3.21 -1.85 0.02", "S -1.58 -2.77 1.55", "S -1.56 -2.71 -1.52", "Mo 1.60 -4.65 0.00", "Mo 0.00 -1.77 0.05", "S 1.58 -2.77 1.55", "S 1.56 -2.71 -1.52", "Mo -4.85 0.93 0.00", "S -3.24 0.01 1.57", "S -3.17 0.00 -1.52"], "top_of_the_path": ["Au -0.55 0.32 -1.08", "Mo 3.25 -1.88 0.01", "Mo 1.74 0.91 0.00", "S 3.25 -0.02 1.57", "S 3.25 -0.02 -1.55", "Mo 4.88 0.89 0.01", "Mo -2.58 1.49 0.18", "Mo -3.14 4.02 -0.01", "S -1.54 3.06 1.64", "S -1.60 2.95 -1.54", "Mo 0.07 3.80 0.02", "S 1.64 2.76 1.53", "S 1.63 2.77 -1.54", "Mo 3.25 3.71 0.00", "Mo -1.59 -4.67 0.00", "Mo -3.26 -1.96 0.02", "S -1.57 -2.80 1.53", "S -1.58 -2.80 -1.54", "Mo 1.67 -4.67 0.01", "Mo 0.08 -1.96 0.00", "S 1.65 -2.80 1.57", "S 1.65 -2.81 -1.55", "Mo -5.05 0.71 -0.01", "S -3.42 -0.20 1.64", "S -3.36 -0.09 -1.54"]}, "notes_on_the_results": {"doubts": ["The top is a crossing of two electronic states, and not a smooth saddle. Other functionals would put that crossing elsewhere, so their single points there are probably too low."]}, "run_times": ["relaxation with r²SCAN+rVV10 in our DFT code (3 atoms): 6 s on 8 vCPUs (AMD EPYC).", "starting structures, relaxed by the learned potential PET-MAD-S 1.6 (79 atoms): 62 s on 4 vCPUs (AMD EPYC).", "r²SCAN+rVV10 relaxations in our DFT code, with searches for lower electronic states, 19 runs (79 to 80 atoms): 124 to 436 s each on 16 vCPUs (AMD EPYC, Intel Xeon).", "a search for resting places and paths, by the learned potential PET-MAD-S 1.6 (80 atoms): 1,305 s on 8 vCPUs (AMD EPYC).", "r²SCAN+rVV10 climbing elastic band in our DFT code, with a search for lower electronic states at its top, 2 runs (80 atoms): 959 to 7,257 s each on 16 vCPUs (AMD EPYC, Intel Xeon).", "single points in our DFT code, with searches for lower electronic states, by r²SCAN+rVV10, rev-vdW-DF2, RPBE, 4 runs (1 to 80 atoms): 32 to 1,233 s each on 16 vCPUs (AMD EPYC).", "HSE06+rVV10 single point in our DFT code, started from r²SCAN+rVV10's, with searches for lower electronic states, 2 runs (80 atoms): 40 to 105 s each on one H100.", "single points in our DFT code, with searches for lower electronic states, by r²SCAN+rVV10 (79 atoms): 552 s on 16 vCPUs (Intel Xeon).", "HSE06+rVV10 single point in our DFT code, started from r²SCAN+rVV10's, with searches for lower electronic states, 2 runs (1 to 79 atoms): 14 to 44 s each on one H200.", "r²SCAN+rVV10 relaxation of the solid metal in our DFT code (1 atoms): 7 s on 8 vCPUs (AMD EPYC)."]}